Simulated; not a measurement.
{"formula": "SrIr2Si2", "space_group": "P4/nmm", "property": "Mössbauer parameters", "of": {"nucleus": "193Ir"}, "method": {"name": "r²SCAN", "program": "dft", "known_error": "These runs use's own PAW data, which differ from the ground state's."}, "notes": ["Spin–orbit coupling is left out, which can move the gradients at and beside Ir. In our tests it moved some heavy elements' by next to nothing, and Bi's in Bi₂Se₃ by over half."], "structure": {"origin_choice": 2, "cell": {"a": 4.173, "c": 10.113}, "sites": [["Sr", "2c", 0.25, 0.25, 0.2522], ["Ir", "2a", 0.75, 0.25, 0], ["Ir", "2c", 0.25, 0.25, 0.6243], ["Si", "2b", 0.75, 0.25, 0.5], ["Si", "2c", 0.25, 0.25, 0.8774]], "relaxed_in": "r²SCAN", "starting_structure": "a calculated one from the Alexandria database"}, "values": {"sites": {"Ir1": {"isomer_shift_mm_per_s": 0.05, "quadrupole_splitting_mm_per_s": 2.4, "Vzz_1e21_V_per_m2": 15.5, "asymmetry": 0, "Vzz_axis": "along c"}, "Ir2": {"isomer_shift_mm_per_s": 1.35, "quadrupole_splitting_mm_per_s": -2.08, "Vzz_1e21_V_per_m2": -13.5, "asymmetry": 0, "Vzz_axis": "along c (towards a neighbouring Si)"}}, "mean_isomer_shift_mm_per_s": 0.7}, "ground_state": {"method": "r²SCAN", "program": "dft", "energy_above_hull_meV_per_atom": 81, "magnetic_order": "none"}, "notes_on_the_results": {"notes": ["The parameters are for atoms at rest. Velocities are for the γ ray of 73 keV. The splitting has the sign of eQVzz, for the ground level's tabulated quadrupole moment Q of +751 mb (Stone, IAEA, INDC(NDS)-0833, 2021). A site's number counts its element's sites in the structure's order.", "By Löwdin's projections in the DFT code, Ir1's d orbitals hold 8.10 electrons, and dxy + dx²−y² − (dxz + dyz)/2 − dz² is −0.26, with z along the axis of Vzz; Ir2's d orbitals hold 8.16 electrons, and dxy + dx²−y² − (dxz + dyz)/2 − dz² is +0.02, with z along the axis of Vzz. These counts move charge from anions to cations, so they compare only between sites with like neighbours, and to about 0.03 electron. A positive imbalance makes Vzz more positive, but uneven p orbitals, which aren't counted, often outweigh it.", "The isomer shift is against Ir metal, from the density at the nucleus by a straight line that is fitted to the measured shifts of 7 sites. So few sites make the known error itself unsure, and five of them are complex ions, which we calculated in salts of our own choice.", "The remaining notes are on the crystal's structure and ground state.", "The crystal lies 81 meV per atom above another structure of this formula, one built by analogy with a form of BaIr₂Si₂, in space group P2_1/c."]}, "run_times": {"this_property": ["r²SCAN single point with electric field gradients (10 atoms, 2,250 k-points): 97 s on 4 vCPUs (Intel Xeon).", "r²SCAN single point with electric field gradients on a coarser k-mesh as a check (10 atoms, 1,024 k-points): 52 s on 4 vCPUs (Intel Xeon).", "r²SCAN single point (10 atoms, 486 k-points): 29 s on 4 vCPUs (Intel Xeon).", "Together these used 12 vCPU-minutes."]}}